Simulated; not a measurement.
{"material": "amorphous SiO₂/largely crystalline HfO₂ with an oxide layer of 75% Al and 25% Po", "family": "dipole layers between amorphous silica and largely crystalline hafnia", "design": {"dopant": "Po", "codopant": "Al", "share": 75}, "added_cations_1e14_per_cm2": {"Al": 5.44, "Po": 1.81}, "method": "Learned potentials made this structure. NEP89 quenched the two films, and PET-MAD relaxed them, and then, with every mass set to 25 u, melted the middle of the stack at 5000 K, held it at 3200 K for 4.5 ps, cooled it to 1400 K in 9 ps and then to 100 K, and relaxed it. r²SCAN at 500 eV (PAW, Γ point, dipole correction) then relaxed it for up to 12 steps, towards 0.12 eV/Å. Atoms tagged 0 stayed where the potentials put them, and those tagged 2 moved as one body. The undoped stacks' and crystalline oxides' values were calculated beforehand in the DFT code, with the same PAW files. A threshold shift is the vacuum step of a blank, which is the same stack with a layer of HfO₂, less this stack's.", "check_against_measurements": "This method missed its check: for six elements, differences between mean shifts were 0.32 V off, where 0.25 was allowed and predicting no change gives 0.44. That supports a large change's direction, and not its size. The other quantities are unchecked. Measured with Al alone, in other stacks: +40 mV for each 10¹⁴/cm² (Suarez-Segovia et al., IEEE Electron Device Letters), and +0.12 V for 0.56 nm of its oxide (Zheng et al., IEEE Transactions on Electron Devices, 2022). No measured shift was compared for Po.", "limits": "There is no silicon channel, gate metal or fixed charge, and the layer was put at the interface by hand. The potentials have no explicit long-range electrostatics. PET-MAD's energies favour large dipoles more than r²SCAN's do, so it probably exaggerates differences between layers. The slab's free faces can set its gap. The melt's height is fixed by an assumed volume for each oxide, which the added thickness mostly repeats.", "note": "This is one small glass. Its step scatters from glass to glass by 0.6 to 1.2 V, depending on the layer, so only the mean of many is a prediction. A state's shares are as the DFT code divides it among the atoms, and another division would give other shares.", "zero_of_the_shifts": "The blank only adds HfO₂ to HfO₂, which should shift nothing, yet its vacuum step lies 0.26 ± 0.05 V from that of the stack with no layer, for an unknown cause. So the zero of these shifts is unsure by about that much, and those from the blank were mostly more negative than the measured ones.", "threshold_shift_of_all_cells_V": {"mean": -0.368, "standard_error": 0.079, "cells": 126, "mean_from_the_stack_with_no_layer": -0.106}, "r2SCAN": {"vacuum_step_hafnia_less_silica_eV": -2.096, "slab_gap_eV": 3.935, "highest_filled_state_shares": {"Si": 0.0, "O": 0.93, "Hf": 0.05, "Al": 0.01, "Po": 0.0}, "lowest_empty_state_shares": {"Si": 0.01, "O": 0.44, "Hf": 0.19, "Al": 0.02, "Po": 0.34}, "threshold_shift_V": 0.121, "largest_force_left_eV_per_angstrom": 0.406, "dopants": {"Al": {"effective_coordination_number": 3.95, "oxygen_bond_angstrom": 1.79, "share_of_its_oxygens_on_Si": 0.46, "share_of_its_oxygens_on_Hf": 0.5}, "Po": {"effective_coordination_number": 3.23, "oxygen_bond_angstrom": 2.045, "share_of_its_oxygens_on_Si": 0.33, "share_of_its_oxygens_on_Hf": 0.5}}, "Si_O_Si_bridges": 41, "oxygens_on_one_Si": 14, "O_O_bonds": 0}, "structure_from_the_learned_potentials": {"cell_angstrom": [10.5, 10.5, 29.0], "elements": "Si Si O O O Si O Si Si O O Si O O Si O O O O O O Si O O Si Si Si Si O O O Si O O O O Si O Si O O O O O Si O O O Si O O Si O Si O O Si O O O Si O Si O O O O O Si O Si O O O O Hf O Hf O Hf O O Hf O Hf Hf O O Hf O O O Hf O Hf O Hf O O O Hf O Hf O Hf Hf O Hf O O O O O O O O O O O O Hf O O O O Hf Hf O O Hf O O O Hf Hf Hf O Hf O O Hf O O O O O O Al Po O O O O O O Po Al Al Al O O O O Al Al", "tags": "011011000100011110110110101111011001110111111100100100111010000011000100212111112222122221121212211111221112212111212121221212121222212221112211111111111111111111111", "positions_angstrom": [[5.265, 9.789, 6.373], [7.481, 5.804, 9.437], [1.752, 6.31, 13.238], [4.364, 3.748, 6.778], [8.574, 5.279, 10.524], [0.09, 6.637, 16.837], [2.082, 4.79, 7.429], [4.171, 7.804, 8.387], [0.012, 1.104, 7.1], [4.789, 10.311, 11.763], [4.382, 6.175, 8.106], [0.307, 8.926, 6.109], [2.952, 1.602, 7.583], [2.276, 4.683, 16.552], [9.525, 9.11, 11.286], [5.53, 4.148, 13.405], [7.358, 6.06, 13.049], [5.263, 8.869, 7.751], [8.082, 3.772, 14.304], [7.447, 1.235, 12.868], [6.665, 4.502, 8.899], [5.23, 7.456, 11.137], [1.779, 2.929, 9.318], [0.81, 10.486, 6.212], [1.469, 9.743, 13.173], [8.231, 9.89, 6.346], [3.158, 7.124, 13.43], [7.386, 7.712, 13.097], [9.503, 2.86, 11.138], [2.259, 0.583, 12.626], [0.596, 0.721, 8.598], [6.854, 4.883, 14.053], [1.544, 7.2, 16.375], [3.448, 6.298, 5.738], [4.139, 8.991, 5.447], [8.735, 8.284, 12.44], [3.506, 0.742, 11.617], [6.926, 2.424, 10.61], [2.056, 1.378, 8.916], [4.166, 6.747, 12.176], [9.451, 8.219, 9.914], [8.947, 0.049, 10.899], [6.363, 6.691, 10.22], [2.897, 4.11, 12.555], [9.878, 4.324, 10.471], [4.393, 2.085, 12.234], [1.498, 8.148, 5.318], [10.365, 4.466, 8.905], [1.452, 4.825, 12.735], [6.758, 9.815, 5.687], [2.825, 8.132, 7.528], [5.969, 3.363, 9.793], [8.307, 6.558, 8.198], [2.994, 7.885, 5.921], [4.23, 8.062, 9.978], [2.909, 0.73, 10.111], [4.435, 3.742, 12.273], [8.932, 0.849, 6.737], [0.519, 9.26, 11.941], [9.318, 9.075, 5.42], [3.603, 5.219, 6.998], [0.397, 2.699, 6.99], [4.455, 2.186, 7.385], [5.073, 0.924, 6.548], [4.91, 4.137, 10.781], [0.595, 4.892, 11.376], [5.297, 2.321, 8.784], [10.45, 8.149, 7.527], [1.056, 3.74, 8.098], [6.177, 8.281, 12.167], [9.045, 8.014, 8.357], [8.076, 9.159, 7.779], [2.099, 5.695, 23.622], [2.285, 1.459, 15.982], [9.095, 5.695, 23.619], [8.794, 8.847, 18.395], [7.18, 7.571, 17.624], [2.073, 8.668, 18.203], [5.601, 2.453, 16.32], [5.713, 3.26, 18.18], [9.088, 2.886, 23.678], [2.094, 0.444, 23.628], [0.346, 1.736, 23.256], [0.35, 0.483, 21.673], [9.11, 3.355, 18.406], [9.101, 9.574, 22.159], [9.1, 0.446, 23.63], [0.345, 3.209, 21.87], [3.847, 6.985, 23.255], [4.223, 4.696, 18.065], [5.576, 7.134, 19.624], [5.596, 8.135, 23.682], [7.214, 5.963, 19.56], [5.592, 0.444, 23.615], [4.191, 0.996, 16.169], [7.355, 0.478, 21.672], [2.098, 4.322, 22.151], [9.216, 4.568, 20.028], [2.124, 1.88, 19.872], [3.846, 2.168, 18.044], [3.87, 5.987, 19.526], [5.027, 9.657, 20.03], [9.092, 4.32, 22.153], [7.333, 5.731, 21.673], [0.226, 6.171, 19.666], [3.797, 0.769, 19.598], [9.565, 9.778, 19.972], [5.59, 4.325, 22.155], [2.099, 2.887, 23.679], [2.07, 7.159, 19.615], [2.097, 8.137, 23.681], [0.8, 10.318, 17.655], [2.062, 9.822, 19.933], [7.389, 4.55, 18.12], [7.351, 8.455, 21.87], [9.008, 1.84, 19.797], [5.592, 5.693, 23.633], [8.872, 7.108, 19.754], [3.835, 0.476, 21.667], [5.11, 0.598, 14.479], [5.598, 9.566, 22.152], [5.589, 2.885, 23.679], [8.774, 9.977, 16.747], [3.848, 8.451, 21.862], [7.209, 9.868, 19.042], [3.842, 1.736, 23.249], [2.255, 3.467, 18.063], [3.844, 3.199, 21.854], [5.633, 4.588, 20.085], [7.346, 6.984, 23.257], [0.35, 8.455, 21.86], [0.351, 5.732, 21.668], [7.339, 3.205, 21.86], [0.434, 0.842, 19.521], [0.35, 6.989, 23.251], [2.098, 9.573, 22.153], [3.851, 5.728, 21.671], [5.505, 8.815, 18.308], [7.661, 1.983, 17.756], [0.406, 2.535, 18.119], [7.342, 1.738, 23.251], [9.102, 8.135, 23.682], [2.045, 4.648, 19.787], [9.296, 6.803, 15.97], [0.691, 10.154, 14.527], [6.654, 5.539, 15.506], [5.79, 1.774, 19.631], [7.532, 7.0, 15.917], [7.428, 0.834, 15.998], [2.671, 8.671, 13.437], [9.848, 1.861, 15.676], [3.664, 10.006, 17.82], [3.826, 6.679, 14.824], [7.225, 8.157, 14.641], [0.567, 4.041, 13.886], [9.627, 2.602, 13.744], [5.742, 0.806, 12.883], [0.725, 0.643, 15.99], [8.219, 1.547, 11.255], [0.09, 7.749, 18.134], [5.881, 10.234, 16.826], [10.45, 5.274, 17.802], [3.786, 7.36, 17.708], [3.076, 6.234, 16.309], [7.395, 0.964, 19.823]]}, "structure_after_r2SCAN": {"cell_angstrom": [10.5, 10.5, 29.0], "elements": "Si Si O O O Si O Si Si O O Si O O Si O O O O O O Si O O Si Si Si Si O O O Si O O O O Si O Si O O O O O Si O O O Si O O Si O Si O O Si O O O Si O Si O O O O O Si O Si O O O O Hf O Hf O Hf O O Hf O Hf Hf O O Hf O O O Hf O Hf O Hf O O O Hf O Hf O Hf Hf O Hf O O O O O O O O O O O O Hf O O O O Hf Hf O O Hf O O O Hf Hf Hf O Hf O O Hf O O O O O O Al Po O O O O O O Po Al Al Al O O O O Al Al", "tags": "011011000100011110110110101111011001110111111100100100111010000011000100212111112222122221121212211111221112212111212121221212121222212221112211111111111111111111111", "positions_angstrom": [[5.265, 9.789, 6.373], [7.498, 5.793, 9.424], [1.859, 6.23, 13.266], [4.364, 3.748, 6.778], [8.583, 5.261, 10.52], [0.302, 6.461, 16.607], [2.082, 4.79, 7.429], [4.171, 7.804, 8.387], [0.012, 1.104, 7.1], [4.858, 10.256, 11.588], [4.382, 6.175, 8.106], [0.307, 8.926, 6.109], [2.952, 1.602, 7.583], [2.401, 4.444, 16.231], [9.621, 9.057, 11.291], [5.594, 4.053, 13.355], [7.398, 6.0, 12.965], [5.263, 8.869, 7.751], [8.188, 3.668, 14.067], [7.476, 1.129, 12.78], [6.665, 4.502, 8.899], [5.258, 7.437, 11.112], [1.777, 2.927, 9.324], [0.81, 10.486, 6.212], [1.594, 9.624, 13.144], [8.231, 9.89, 6.346], [3.283, 7.021, 13.428], [7.429, 7.647, 13.047], [9.541, 2.848, 11.126], [2.346, 0.472, 12.575], [0.596, 0.721, 8.598], [6.948, 4.775, 13.939], [1.811, 6.95, 16.264], [3.448, 6.298, 5.738], [4.139, 8.991, 5.447], [8.772, 8.259, 12.416], [3.563, 0.674, 11.54], [7.013, 2.381, 10.522], [2.056, 1.378, 8.916], [4.221, 6.663, 12.121], [9.472, 8.205, 9.91], [9.142, 0.048, 10.96], [6.402, 6.706, 10.196], [2.941, 4.022, 12.506], [9.899, 4.325, 10.468], [4.442, 2.006, 12.173], [1.498, 8.148, 5.318], [10.365, 4.466, 8.905], [1.518, 4.774, 12.716], [6.758, 9.815, 5.687], [2.825, 8.132, 7.528], [6.014, 3.335, 9.772], [8.307, 6.558, 8.198], [2.994, 7.885, 5.921], [4.238, 8.048, 9.979], [2.913, 0.698, 10.073], [4.482, 3.662, 12.241], [8.932, 0.849, 6.737], [0.623, 9.098, 11.948], [9.318, 9.075, 5.42], [3.603, 5.219, 6.998], [0.397, 2.699, 6.99], [4.455, 2.186, 7.385], [5.073, 0.924, 6.548], [4.966, 4.09, 10.771], [0.617, 4.884, 11.385], [5.297, 2.321, 8.784], [10.45, 8.149, 7.527], [1.056, 3.74, 8.098], [6.196, 8.248, 12.175], [9.045, 8.014, 8.357], [8.076, 9.159, 7.779], [2.22, 5.551, 23.379], [2.326, 1.517, 16.028], [9.216, 5.551, 23.376], [8.955, 8.714, 18.173], [7.336, 7.436, 17.46], [2.212, 8.522, 18.008], [5.657, 2.366, 16.039], [5.852, 3.206, 17.864], [9.209, 2.741, 23.435], [2.214, 0.3, 23.385], [0.467, 1.592, 23.013], [0.471, 0.339, 21.43], [9.205, 3.203, 18.168], [9.222, 9.43, 21.916], [9.22, 0.302, 23.387], [0.466, 3.065, 21.627], [3.968, 6.84, 23.012], [4.448, 4.849, 17.564], [5.719, 7.037, 19.46], [5.717, 7.99, 23.439], [7.352, 5.866, 19.336], [5.713, 0.3, 23.372], [4.28, 0.915, 16.003], [7.475, 0.333, 21.429], [2.218, 4.178, 21.908], [9.367, 4.413, 19.796], [2.229, 1.726, 19.625], [4.01, 2.177, 17.888], [4.011, 5.856, 19.276], [5.168, 9.568, 19.799], [9.213, 4.176, 21.91], [7.454, 5.587, 21.43], [0.376, 6.002, 19.428], [3.938, 0.702, 19.381], [9.691, 9.618, 19.764], [5.711, 4.18, 21.912], [2.22, 2.742, 23.436], [2.198, 7.016, 19.416], [2.218, 7.993, 23.438], [0.875, 10.16, 17.491], [2.188, 9.673, 19.73], [7.541, 4.459, 17.916], [7.472, 8.311, 21.627], [9.075, 1.681, 19.538], [5.713, 5.548, 23.39], [9.026, 6.965, 19.529], [3.956, 0.331, 21.424], [5.076, 0.413, 14.309], [5.718, 9.422, 21.908], [5.71, 2.741, 23.436], [8.896, 9.877, 16.53], [3.969, 8.307, 21.619], [7.367, 9.738, 18.809], [3.963, 1.591, 23.006], [2.289, 3.231, 17.698], [3.965, 3.055, 21.611], [5.671, 4.46, 19.786], [7.467, 6.84, 23.014], [0.471, 8.311, 21.617], [0.472, 5.588, 21.425], [7.46, 3.061, 21.617], [0.541, 0.693, 19.322], [0.47, 6.844, 23.008], [2.219, 9.428, 21.91], [3.972, 5.584, 21.428], [5.628, 8.707, 18.104], [7.732, 1.933, 17.423], [0.467, 2.332, 17.895], [7.463, 1.594, 23.008], [9.223, 7.99, 23.439], [2.238, 4.494, 19.478], [9.476, 6.673, 15.776], [0.847, 10.09, 14.493], [6.817, 5.378, 15.42], [5.941, 1.677, 19.357], [7.706, 6.838, 15.784], [7.549, 0.683, 15.793], [2.805, 8.575, 13.444], [9.906, 1.786, 15.521], [3.758, 9.962, 17.621], [4.041, 6.534, 14.754], [7.307, 8.059, 14.602], [0.635, 3.957, 13.842], [9.764, 2.519, 13.615], [5.786, 0.687, 12.761], [0.793, 0.608, 15.925], [8.276, 1.496, 11.202], [0.241, 7.584, 17.896], [5.983, 10.178, 16.659], [10.615, 5.096, 17.561], [3.958, 7.347, 17.584], [3.406, 5.92, 16.256], [7.485, 0.818, 19.615]]}, "run_times": ["melt and quench of 2 cells with the learned potential PET-MAD, 64 runs (165 atoms): 3,810 to 7,407 s each on 4 vCPUs (AMD EPYC).", "r²SCAN relaxation, 127 runs (165 atoms): 298 to 1,766 s each on 16 vCPUs (AMD EPYC, Intel Xeon).", "HSE06 single point, 4 runs (165 atoms): 636 to 881 s each on 16 vCPUs (AMD EPYC, Intel Xeon)."]}